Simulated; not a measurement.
{"material": "amorphous Hf₈₉Ta₁₁ oxide", "nominal_atomic_percent": {"Hf": 29.13, "O": 67.27, "Ta": 3.6}, "how_its_cells_were_made": "The learned potential PET-MAD-S 1.6 cooled 6 melts of about 100 atoms (starting temperature 4100 to 4400 K) at 91 to 97 K/ps, with its pressure corrected to DFT's, to 45% of their starting temperature, and then to 300 K in a few ps. VASP, in r²SCAN+rVV10 without spin, then relaxed each glass's atoms and volume at 0 K. Springs kept the hot anions from pairing. So fast a quench leaves more disorder than a real glass has, and the composition may really crystallise or unmix.", "cell": "Number 3 of 6. One cell's values scatter about the glass's.", "atoms_in_the_cell": {"Hf": 29, "O": 68, "Ta": 4}, "structure": {"method": "A learned potential's quench, last relaxed in r²SCAN+rVV10 by our DFT code.", "cubic_cell_side_angstrom": 10.836, "positions_angstrom": {"Hf": [[2.67, 8.55, 2.84], [8.1, 4.5, 2.37], [1.32, 7.99, 5.78], [6.44, 2.9, 8.17], [8.9, 5.79, 5.32], [2.87, 5.78, 0.37], [4.51, 1.43, 3.69], [8.47, 3.19, 10.55], [3.62, 2.23, 6.72], [8.45, 9.39, 6.24], [1.57, 2.37, 9.92], [7.83, 8.03, 2.8], [4.41, 7.61, 8.9], [7.42, 9.22, 10.62], [10.51, 9.61, 1.19], [9.27, 2.49, 5.83], [0.4, 6.08, 3.0], [1.69, 9.18, 9.39], [4.78, 3.29, 0.78], [5.14, 6.39, 2.89], [0.75, 5.01, 7.44], [6.68, 6.01, 10.24], [10.03, 6.67, 10.44], [4.62, 0.56, 9.34], [0.74, 2.77, 2.86], [6.19, 7.05, 6.3], [4.64, 9.56, 5.22], [6.2, 3.81, 5.1], [7.19, 0.76, 2.58]], "O": [[3.58, 10.47, 2.73], [3.78, 0.65, 5.44], [6.84, 7.09, 4.25], [2.22, 6.13, 6.51], [6.59, 4.21, 0.69], [7.45, 4.36, 9.14], [9.16, 10.51, 10.69], [4.39, 8.06, 6.8], [10.18, 1.64, 7.39], [4.13, 3.24, 4.7], [6.29, 10.65, 9.96], [10.27, 2.51, 10.0], [6.7, 6.72, 1.58], [8.91, 5.11, 0.43], [1.33, 8.61, 7.6], [6.33, 4.7, 3.29], [2.3, 6.67, 3.98], [2.13, 3.66, 6.24], [4.99, 3.7, 7.01], [10.81, 6.53, 5.15], [2.78, 1.65, 8.4], [9.95, 4.35, 6.45], [5.41, 1.62, 1.76], [8.74, 0.52, 5.27], [0.87, 10.67, 2.91], [5.27, 1.18, 7.58], [10.71, 9.5, 5.57], [2.56, 7.25, 9.73], [5.24, 2.54, 9.82], [3.57, 7.27, 1.6], [4.59, 8.2, 3.73], [8.89, 10.09, 8.06], [9.18, 8.14, 1.28], [6.49, 9.2, 6.14], [5.77, 8.06, 10.27], [9.24, 0.08, 2.47], [8.46, 3.89, 4.38], [8.38, 7.42, 6.45], [0.07, 8.48, 10.35], [4.08, 4.88, 1.96], [3.68, 9.6, 9.11], [0.71, 0.24, 9.48], [7.42, 2.62, 6.46], [10.7, 1.82, 4.38], [7.97, 1.76, 9.18], [2.74, 2.06, 2.78], [6.05, 6.57, 8.22], [8.2, 7.38, 9.88], [0.6, 8.13, 2.72], [10.58, 6.17, 8.66], [1.63, 4.39, 3.68], [0.87, 1.72, 1.1], [7.02, 9.66, 1.73], [8.79, 9.13, 4.15], [2.57, 9.17, 4.86], [6.46, 2.12, 4.0], [9.09, 6.26, 3.22], [1.42, 4.02, 8.9], [8.19, 2.48, 1.65], [2.78, 3.66, 0.2], [0.86, 6.04, 0.96], [4.7, 5.72, 5.02], [1.87, 9.6, 0.86], [4.62, 5.68, 10.14], [7.13, 5.24, 6.18], [3.24, 1.08, 0.02], [5.85, 10.64, 3.91], [10.3, 4.18, 2.46]], "Ta": [[9.68, 0.72, 8.98], [2.91, 5.0, 5.04], [2.36, 0.51, 1.57], [10.19, 10.67, 4.15]]}}, "density": {"method": "The volume that VASP's r²SCAN+rVV10 gave after the learned potential's quench.", "known_error": "It was 4% from the measured density (root mean square) in 45 oxide glasses and dense films.", "g_per_cm3": 9.12}, "thermal_conductivity": {"method": "Calculated by the harmonic theory of Allen and Feldman, in r²SCAN+rVV10 without spin, by our plane-wave PAW DFT code. That relaxed the cell's atoms again at its volume, to 0.003 eV/Å, and found its force constants by perturbation theory, at 500 eV and Γ. They were interpolated to 4×4×4 wavevectors, with the long-ranged forces of the Born charges. A mode's diffusivity sums its couplings to the others by the heat flux, and we gave that sum's delta function a Gaussian's standard deviation of 1.1 meV, which is four spacings of the lower half of the modes. The modes have Bose–Einstein statistics, and the structure is frozen at every temperature. Anharmonicity, the long free paths of sound waves, any electrons' heat and a film's interfaces are left out.", "known_error": "It usually reads low, and it failed its check on films. For about 55 bulk oxide glasses at room temperature, it gave a median 0.8 of the measured value, and 0.65 to 1.1 for eight in ten. About a quarter of those were measured as diffusivities, which we multiplied by our own heat capacities. For 19 oxide and nitride films the median was 0.8 too, but that range was 0.5 to 1.6, and it predicted the changes between one laboratory's films no better than assuming none. In–Zn and In–Ga–Zn oxides read 0.45 to 0.75, and no oxide of Hf or Zr could be checked. Other temperatures are nearly unchecked, and the cold values can be much lower still, as Si₃N₄'s was at 100 K.", "at_300_k_w_per_m_k": 0.813, "along_x_y_and_z_at_300_k_w_per_m_k": [0.816, 0.879, 0.744], "by_temperature_w_per_m_k": {"100 K": 0.392, "150 K": 0.544, "200 K": 0.662, "250 K": 0.749, "300 K": 0.813, "400 K": 0.894, "500 K": 0.94, "600 K": 0.967}}, "dielectric_response": {"method": "Perturbation theory in r²SCAN+rVV10 by our DFT code, on a shifted 2×2×2 mesh, with the ions' part from the harmonic modes at Γ. One soft mode can dominate that part in a cell.", "known_error": "These weren't themselves checked against measurements. In 356 oxide cells both constants were a median 2% above those of a method in VASP, whose static constant erred by about 25% against measured oxides. That one was 1.6 to 1.8 times too high for five of nine films with much La or Zr, and only 0.4 to 0.6 of the four highest measured constants, those of Nb₂O₅, SrTa₂O₆, LaLuO₃ and a bismuth borate.", "electronic_dielectric_constant": 4.37, "static_dielectric_constant": 20.0, "mean_born_charges_e": {"Hf": 5.06, "O": -2.51, "Ta": 5.97}}, "run_times": ["r²SCAN+rVV10 relaxation, perturbation theory with a field and Allen–Feldman sums in our DFT code (101 atoms): 892 s on 16 vCPUs (AMD EPYC)."]}